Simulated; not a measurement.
{"formula": "CsLi2YI6", "space_group": "P1", "property": "electric field gradients and quadrupole couplings", "method": {"name": "r²SCAN+rVV10", "program": "dft", "known_error": "In our tests on 74 crystals, 83 quadrupole couplings of various elements lay typically 10% from the measured ones, and within 25% four times in five, though small ones can be far off."}, "notes": ["The gradients are for atoms at rest. Vzz is the tensor's principal value of largest size. A coupling is the size of eQVzz/h, for the isotope's tabulated quadrupole moment Q (Stone, IAEA, INDC(NDS)-0833, 2021). A site's number counts its element's sites in the structure's order.", "Spin–orbit coupling is left out, which can move the gradients at and beside I. In our tests it moved some heavy elements' by next to nothing, and Bi's in Bi₂Se₃ by over half.", "The remaining notes are on the crystal's structure and ground state.", "The gap of a halide in r²SCAN+rVV10 is typically 25 to 35% too narrow, by our tests.", "With spin–orbit coupling a gap in r²SCAN+rVV10 is usually too narrow, so it needn't be nearer the real one than the gap without."], "caution": "Some of these results are doubtful; see the notes after them.", "structure": {"cell": {"a": 7.689, "b": 8, "c": 8.438, "alpha": 102.04, "beta": 103.85, "gamma": 116.3}, "sites": [["Cs", "1a", 0, 0, 0], ["Li", "1a", 0.1125, 0.6496, 0.5946], ["Li", "1a", 0.5355, 0.713, 0.3157], ["Y", "1a", 0.4368, 0.2297, 0.654], ["I", "1a", 0.2835, 0.4452, 0.441], ["I", "1a", 0.4498, 0.4892, 0.9774], ["I", "1a", 0.4544, 1.013, 0.3265], ["I", "1a", 0.4792, 0.9713, 0.8479], ["I", "1a", 0.9022, 0.4802, 0.7901], ["I", "1a", 0.9621, 0.8978, 0.5076]], "relaxed_in": "r²SCAN+rVV10", "starting_structure": "a calculated one from the Alexandria database"}, "values": {"sites": {"Cs": {"Vzz_1e21_V_per_m2": 3.02, "asymmetry": 0.3, "isotope": "133Cs", "quadrupole_coupling_size_MHz": 0.25, "highest_NQR_line_MHz": 0.053}, "Li1": {"Vzz_1e21_V_per_m2": 0.047, "asymmetry": 0.47, "isotope": "7Li", "quadrupole_coupling_size_MHz": 0.045, "highest_NQR_line_MHz": 0.024}, "Li2": {"Vzz_1e21_V_per_m2": -0.038, "asymmetry": 0.73, "isotope": "7Li", "quadrupole_coupling_size_MHz": 0.037, "highest_NQR_line_MHz": 0.02}, "Y": {"Vzz_1e21_V_per_m2": -1.72, "asymmetry": 0.95}, "I1": {"Vzz_1e21_V_per_m2": 14.4, "asymmetry": 0.85, "Vzz_axis": "towards a neighbouring Y", "isotope": "127I", "quadrupole_coupling_size_MHz": 240, "highest_NQR_line_MHz": 65.0}, "I2": {"Vzz_1e21_V_per_m2": 21.5, "asymmetry": 0.54, "Vzz_axis": "along its bonds to Li and Y", "isotope": "127I", "quadrupole_coupling_size_MHz": 358, "highest_NQR_line_MHz": 102}, "I3": {"Vzz_1e21_V_per_m2": 16.2, "asymmetry": 0.66, "Vzz_axis": "at 40° to its shortest bond (to Li)", "isotope": "127I", "quadrupole_coupling_size_MHz": 270, "highest_NQR_line_MHz": 75.5}, "I4": {"Vzz_1e21_V_per_m2": 11.7, "asymmetry": 0.68, "Vzz_axis": "towards a neighbouring Y", "isotope": "127I", "quadrupole_coupling_size_MHz": 194, "highest_NQR_line_MHz": 54.2}, "I5": {"Vzz_1e21_V_per_m2": 14.1, "asymmetry": 0.64, "Vzz_axis": "at 45° to its shortest bond (to Li)", "isotope": "127I", "quadrupole_coupling_size_MHz": 234, "highest_NQR_line_MHz": 65.8}, "I6": {"Vzz_1e21_V_per_m2": 16.4, "asymmetry": 0.46, "Vzz_axis": "at 17° to its shortest bond (to Li)", "isotope": "127I", "quadrupole_coupling_size_MHz": 272, "highest_NQR_line_MHz": 78.6}}}, "ground_state": {"method": "r²SCAN+rVV10", "program": "dft", "energy_above_hull_meV_per_atom": 53, "magnetic_order": "none"}, "notes_on_the_results": {"notes": ["By Löwdin's projections, I2's p orbital along the axis of Vzz holds 1.75 electrons, and the two across it 1.87 each on average; I3's p orbital along the axis of Vzz holds 1.75 electrons, and the two across it 1.86 each on average; I6's p orbital along the axis of Vzz holds 1.78 electrons, and the two across it 1.87 each on average. These counts move charge from anions to cations, so they compare only between sites with like neighbours, and to about 0.03 electron. In our tests an imbalance of under 0.2 electron followed the gradient poorly.", "Where the asymmetry is near 1, Vzz's sign and axis say little."]}, "run_times": {"this_property": ["r²SCAN+rVV10 single point with electric field gradients (10 atoms, 120 k-points): 36 s on 16 vCPUs (Intel Xeon).", "r²SCAN+rVV10 single point (10 atoms, 120 k-points): 45 s on 16 vCPUs (Intel Xeon).", "Together these used 22 vCPU-minutes."]}}